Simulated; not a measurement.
{"formula": "SrCuCr2O8", "space_group": "P-1", "property": "orbital make-up of the electronic states", "method": {"name": "r²SCAN+U (U = 3 eV on Cu and 1 eV on Cr), with Löwdin's projections of the states", "program": "our DFT code", "known_error": "In our tests on eleven compounds of Cr to Ni, VASP's U, which acts on other orbitals than our DFT code's, gave the d states 1 to 9 points more of the valence edge, in one made the lowest empty state another band's, and moved the d states' centre up by up to 0.4 eV and the anion's p down by up to 0.6 in the five where those were compared, while another choice of orbitals often changes a share by 10 to 60% of itself."}, "notes": ["Our DFT code projects the states on free atoms' orbitals, made orthogonal by Löwdin's method, and our own script averages over energy, so counts and shares are approximate.", "A shell's centre is the mean energy of the middle 80% of its filled states, over all its element's atoms, and its marks are the means around their 10% and 90% points. Its count includes its share of the bonds, so a formally empty shell has one too.", "What a shell has below the lowest energy that is counted, as in the 2s bands of N, O and F, is left out, so its count can be short.", "Energies are from the valence-band top, and states are counted down to −12 eV. A shell may have gaps between its marks, so its centre is a mean and needn't be a level. Weight in a distant band can pull a mark far out, and the centre too.", "The U lowers the filled states of the shell that it acts on and raises the empty ones, so these figures depend on its size.", "The shares of the highest filled and the lowest empty state are means over any states that are degenerate with them. Those within 0.3 eV can differ, since a flatter band nearby can outweigh that state.", "The rest of the states lies in shells that aren't named, such as most elements' outer s, or in no orbital, as between the atoms. Most metals' empty p shells aren't projected on, so their neighbours' counts and shares take in part of that weight.", "The empty d shell of Sr is projected on for the shares, and not for the counts.", "The d shell of Sr is wide enough to take in part of the neighbours' states, so its weight in the filled states can be too high.", "The remaining notes are on the crystal's structure and ground state.", "In our tests on ten oxides and oxychlorides of divalent Cu, the gap in r²SCAN with a U missed measured ones by 0.4 eV on average, and was from 1.0 too narrow to 0.4 too wide.", "r²SCAN+U can choose the wrong magnetic order, or give one to a crystal that really has none.", "With a U, an order of the d orbitals can distort a crystal far more than it really does."], "caution": "The crystal's structure or ground state is in some doubt; see the notes after the results.", "structure": {"cell": {"a": 4.874, "b": 4.896, "c": 7.571, "alpha": 71.36, "beta": 87.84, "gamma": 62.09}, "sites": [["Sr", "1a", 0, 0, 0], ["Cu", "1f", 0.5, 0, 0.5], ["Cr", "2i", 0.2621, 0.4893, 0.7397], ["O", "2i", 0.0711, 0.4834, 0.3119], ["O", "2i", 0.2428, 0.8562, 0.6713], ["O", "2i", 0.3341, 0.3423, 0.9698], ["O", "2i", 0.4529, 0.7812, 0.3368]], "relaxed_in": "r²SCAN+U (U = 3 eV on Cu and 1 eV on Cr)", "starting_structure": "a calculated one from the Alexandria database"}, "values": {"filled_shells": {"Cu 3d": {"electrons_per_atom": 9.1, "centre_eV": -3.16, "lower_mark_eV": -5.2, "upper_mark_eV": -1.0}, "Cr 3d": {"electrons_per_atom": 3.9, "centre_eV": -3.98, "lower_mark_eV": -5.0, "upper_mark_eV": -2.4}, "O 2p": {"electrons_per_atom": 4.7, "centre_eV": -2.52, "lower_mark_eV": -4.7, "upper_mark_eV": -0.7}}, "shares_within_0.3_eV_of_the_valence_band_top_percent": {"O 2p": 73, "Cu 3d": 23, "Cr 3d": 2, "the rest": 2}, "shares_within_0.3_eV_of_the_conduction_band_bottom_percent": {"Cu 3d": 48, "O 2p": 24, "Cr 3d": 22, "Sr 4d": 1, "the rest": 5}, "shares_of_the_highest_filled_state_percent": {"O 2p": 69, "Cu 3d": 27, "Cr 3d": 1, "the rest": 2}, "shares_of_the_lowest_empty_state_percent": {"Cu 3d": 46, "Cr 3d": 24, "O 2p": 23, "the rest": 5}, "other_spins_edge_below_the_valence_band_top_eV": 0.1, "other_spins_edge_above_the_conduction_band_bottom_eV": 0.71, "top_and_bottom_have_opposite_spins": false}, "ground_state": {"method": "r²SCAN+U", "program": "our DFT code", "energy_above_hull_meV_per_atom": 60, "magnetic_order": "ferromagnetic", "kind_of_order_is_decided_in_this_method": false}, "notes_on_the_results": {"notes": ["The remaining notes are on the crystal's structure and ground state.", "The crystal's relaxation began in space group R-3 with 12 atoms in the primitive cell, and didn't keep that symmetry.", "The magnetic order is undecided, since the lowest states are too close to rank with confidence.", "The electrons with a U may settle in several states, and this is the lowest that a search found in this cell."]}, "run_times": {"this_property": ["Our DFT code, r²SCAN+U single point with density of states, 2 runs (12 atoms, 144 k-points, 1,456-point k-mesh for the density of states, spin-polarised): 92 s to 1.7 min each on 16 vCPUs (AMD EPYC).", "Of these, the runs added for the analysis of the shells (methods run: r²SCAN+U) used 27 vCPU-minutes.", "Of these, the runs added for the analysis of the band edges (methods run: r²SCAN+U) used 25 vCPU-minutes.", "A calculation may also rest on runs that weren't added for it."]}}